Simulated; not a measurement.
{"material": "amorphous SiO₂/largely crystalline HfO₂ with an oxide layer of 50% U and 50% Zr", "family": "dipole layers between amorphous silica and largely crystalline hafnia", "design": {"dopant": "U", "codopant": "Zr", "share": 50}, "added_cations_1e14_per_cm2": {"U": 3.63, "Zr": 3.63}, "method": "Learned potentials made this structure. NEP89 quenched the two films, and PET-MAD relaxed them, and then, with every mass set to 25 u, melted the middle of the stack at 5000 K, held it at 3200 K for 4.5 ps, cooled it to 1400 K in 9 ps and then to 100 K, and relaxed it. r²SCAN at 500 eV (PAW, Γ point, dipole correction) then relaxed it for up to 12 steps, towards 0.12 eV/Å. Atoms tagged 0 stayed where the potentials put them, and those tagged 2 moved as one body. The undoped stacks' and crystalline oxides' values were calculated beforehand in the DFT code, with the same PAW files. A threshold shift is the vacuum step of a blank, which is the same stack with a layer of HfO₂, less this stack's.", "check_against_measurements": "This method missed its check: for six elements, differences between mean shifts were 0.32 V off, where 0.25 was allowed and predicting no change gives 0.44. That supports a large change's direction, and not its size. The other quantities are unchecked. No measured shift was compared for U. No measured shift was compared for Zr.", "limits": "There is no silicon channel, gate metal or fixed charge, and the layer was put at the interface by hand. The potentials have no explicit long-range electrostatics. PET-MAD's energies favour large dipoles more than r²SCAN's do, so it probably exaggerates differences between layers. The slab's free faces can set its gap. The melt's height is fixed by an assumed volume for each oxide, which the added thickness mostly repeats.", "note": "This is one small glass. Its step scatters from glass to glass by 0.6 to 1.2 V, depending on the layer, so only the mean of many is a prediction. A state's shares are as the DFT code divides it among the atoms, and another division would give other shares.", "zero_of_the_shifts": "The blank only adds HfO₂ to HfO₂, which should shift nothing, yet its vacuum step lies 0.26 ± 0.05 V from that of the stack with no layer, for an unknown cause. So the zero of these shifts is unsure by about that much, and those from the blank were mostly more negative than the measured ones. This layer's mean shift is negative from the blank and positive from the stack with no layer, so the calculation doesn't show which way it moves a threshold.", "threshold_shift_of_all_cells_V": {"mean": -0.184, "standard_error": 0.067, "cells": 123, "mean_from_the_stack_with_no_layer": 0.084}, "r2SCAN": {"vacuum_step_hafnia_less_silica_eV": -1.041, "slab_gap_eV": 1.475, "highest_filled_state_shares": {"Si": 0.0, "O": 0.95, "Hf": 0.05, "Zr": 0.0, "U": 0.0}, "lowest_empty_state_shares": {"Si": 0.0, "O": 0.1, "Hf": 0.0, "Zr": 0.0, "U": 0.89}, "threshold_shift_V": -0.351, "largest_force_left_eV_per_angstrom": 0.099, "dopants": {"U": {"effective_coordination_number": 4.24, "oxygen_bond_angstrom": 2.002, "share_of_its_oxygens_on_Si": 0.15, "share_of_its_oxygens_on_Hf": 0.65}, "Zr": {"effective_coordination_number": 4.8, "oxygen_bond_angstrom": 2.061, "share_of_its_oxygens_on_Si": 0.32, "share_of_its_oxygens_on_Hf": 0.58}}, "Si_O_Si_bridges": 41, "oxygens_on_one_Si": 14, "O_O_bonds": 0}, "structure_from_the_learned_potentials": {"cell_angstrom": [10.5, 10.5, 30.0], "elements": "Si O O O O O O O O O Si Si O Si O O O O O Si O O Si Si Si O O Si O O O O O Si Si Si Si O O O Si O Si O O Si O Si O O O O O O O Si Si O O Si O Si Si O O Si O O O O O Si Hf Hf O Hf Hf O O O Hf O Hf O O O O O O O O O O O Hf Hf O O O O O O O O O O O Hf O O O Hf O Hf Hf O Hf O O Hf O Hf Hf O O Hf O O Hf O O Hf Hf O Hf O O O Hf O Hf O O Hf O O Zr O O O O U O O O O U O Zr U O O O O O O O Zr O U O Zr", "tags": "0100100000001111101000011001101000111101010101101010101100100110000111101112121222122222222111221122211212211212121112121222111221112121111212211111111111111111111111111111", "positions_angstrom": [[1.001, 0.464, 6.467], [1.084, 9.208, 10.116], [0.733, 9.462, 5.841], [10.414, 1.648, 6.126], [2.329, 7.581, 12.102], [9.079, 9.995, 8.805], [3.467, 5.588, 7.68], [7.79, 6.24, 5.479], [2.524, 7.428, 5.854], [0.857, 7.606, 7.792], [3.625, 1.691, 6.931], [9.263, 5.832, 6.062], [3.909, 0.431, 14.554], [2.766, 6.698, 13.419], [6.01, 4.224, 14.131], [0.011, 3.206, 11.795], [6.582, 5.645, 12.087], [1.061, 4.887, 8.029], [8.928, 9.444, 15.757], [0.24, 6.236, 8.422], [2.949, 3.075, 7.418], [9.174, 3.035, 8.159], [0.988, 7.881, 6.19], [7.057, 6.075, 10.617], [3.722, 3.119, 10.865], [4.939, 6.402, 5.531], [7.831, 2.153, 6.101], [5.344, 4.957, 12.857], [0.151, 6.347, 10.039], [4.55, 7.909, 7.611], [4.793, 2.29, 9.972], [6.599, 3.22, 8.159], [0.977, 0.293, 8.073], [2.572, 4.368, 8.292], [9.573, 1.987, 11.338], [0.126, 10.319, 9.363], [9.775, 6.767, 11.373], [7.319, 9.413, 10.75], [10.41, 6.859, 5.47], [5.455, 8.453, 12.425], [3.802, 6.824, 6.646], [8.298, 2.403, 10.386], [9.294, 2.764, 6.535], [7.648, 4.816, 9.809], [5.089, 1.95, 6.263], [6.037, 9.77, 11.695], [2.795, 3.99, 9.842], [7.906, 3.385, 9.136], [9.77, 5.734, 12.59], [3.947, 0.714, 8.164], [3.171, 7.802, 14.623], [9.305, 6.053, 7.686], [10.48, 0.971, 10.47], [6.349, 5.993, 7.641], [0.896, 2.105, 14.225], [4.755, 0.308, 15.944], [7.565, 9.588, 9.135], [6.233, 4.165, 5.704], [10.285, 8.166, 12.019], [6.339, 5.727, 6.034], [6.504, 0.295, 8.909], [5.018, 0.778, 9.407], [1.245, 8.761, 11.685], [2.498, 0.951, 6.019], [7.126, 8.416, 8.116], [6.422, 2.822, 6.572], [9.533, 4.225, 5.81], [8.304, 7.059, 10.793], [5.848, 6.912, 9.899], [4.381, 4.238, 11.81], [4.818, 10.326, 10.729], [5.906, 7.376, 8.346], [1.4, 8.353, 20.284], [8.701, 7.388, 20.532], [2.873, 6.901, 20.38], [8.552, 6.963, 24.102], [7.622, 8.79, 17.086], [1.548, 8.217, 22.517], [9.969, 1.499, 19.984], [1.551, 0.243, 22.712], [3.3, 9.629, 23.001], [5.05, 8.217, 22.519], [8.553, 3.505, 20.322], [10.304, 5.813, 24.525], [3.3, 3.006, 24.472], [8.551, 5.491, 22.716], [10.301, 8.253, 24.474], [5.049, 2.967, 22.516], [6.797, 3.005, 24.472], [6.8, 8.256, 24.477], [3.302, 0.566, 24.526], [6.811, 6.98, 14.752], [3.174, 4.267, 20.781], [5.754, 9.462, 15.817], [3.301, 4.378, 23.001], [10.301, 9.628, 23.004], [8.837, 3.055, 18.333], [3.46, 7.597, 17.568], [10.301, 3.005, 24.47], [6.8, 0.566, 24.53], [1.551, 2.968, 22.516], [6.192, 3.448, 18.556], [6.714, 7.005, 20.506], [3.301, 5.816, 24.528], [6.794, 4.26, 20.954], [8.55, 8.218, 22.519], [5.053, 0.242, 22.712], [2.376, 1.078, 13.413], [10.103, 9.336, 20.85], [5.05, 5.492, 22.713], [5.002, 9.269, 19.266], [6.8, 9.628, 23.006], [1.675, 9.486, 18.569], [1.552, 6.963, 24.099], [4.991, 3.453, 20.318], [10.408, 1.371, 16.834], [7.19, 2.228, 17.318], [8.55, 0.241, 22.716], [7.243, 4.253, 16.472], [5.051, 1.713, 24.099], [0.073, 6.741, 20.933], [8.55, 1.714, 24.101], [5.05, 6.963, 24.102], [6.799, 5.816, 24.526], [0.947, 6.906, 18.701], [1.438, 5.326, 20.135], [7.404, 1.757, 20.354], [10.301, 0.566, 24.526], [1.552, 1.715, 24.099], [5.021, 5.49, 19.234], [7.521, 0.253, 17.903], [0.417, 2.419, 18.389], [6.799, 4.379, 23.001], [10.4, 4.127, 20.846], [10.302, 4.379, 23.0], [7.141, 9.559, 20.847], [6.252, 7.305, 17.794], [1.849, 5.409, 13.648], [6.974, 5.44, 18.144], [1.553, 5.493, 22.709], [0.181, 4.205, 13.522], [3.297, 8.256, 24.471], [8.55, 2.967, 22.517], [3.389, 0.299, 19.223], [9.013, 1.257, 12.722], [1.268, 9.939, 15.476], [5.294, 8.058, 14.3], [0.912, 4.391, 18.292], [8.463, 6.552, 16.823], [8.567, 3.742, 13.744], [0.848, 7.237, 16.062], [7.168, 2.123, 13.609], [8.101, 1.64, 15.345], [4.37, 6.191, 13.391], [3.701, 10.445, 17.133], [6.422, 0.183, 12.991], [4.898, 7.429, 19.638], [2.941, 2.135, 11.883], [7.951, 5.291, 14.953], [2.204, 8.647, 16.642], [10.02, 4.882, 15.438], [5.583, 1.649, 16.213], [8.584, 5.538, 19.347], [8.65, 8.531, 18.84], [2.946, 9.638, 20.833], [6.402, 2.622, 12.08], [2.126, 1.771, 18.93], [9.978, 0.539, 15.175], [4.663, 1.609, 19.879], [8.484, 0.158, 20.053], [1.546, 10.037, 12.618], [10.384, 5.959, 17.202]]}, "structure_after_r2SCAN": {"cell_angstrom": [10.5, 10.5, 30.0], "elements": "Si O O O O O O O O O Si Si O Si O O O O O Si O O Si Si Si O O Si O O O O O Si Si Si Si O O O Si O Si O O Si O Si O O O O O O O Si Si O O Si O Si Si O O Si O O O O O Si Hf Hf O Hf Hf O O O Hf O Hf O O O O O O O O O O O Hf Hf O O O O O O O O O O O Hf O O O Hf O Hf Hf O Hf O O Hf O Hf Hf O O Hf O O Hf O O Hf Hf O Hf O O O Hf O Hf O O Hf O O Zr O O O O U O O O O U O Zr U O O O O O O O Zr O U O Zr", "tags": "0100100000001111101000011001101000111101010101101010101100100110000111101112121222122222222111221122211212211212121112121222111221112121111212211111111111111111111111111111", "positions_angstrom": [[1.001, 0.464, 6.467], [1.033, 9.165, 10.014], [0.733, 9.462, 5.841], [10.414, 1.648, 6.126], [2.29, 7.577, 11.937], [9.079, 9.995, 8.805], [3.467, 5.588, 7.68], [7.79, 6.24, 5.479], [2.524, 7.428, 5.854], [0.857, 7.606, 7.792], [3.625, 1.691, 6.931], [9.263, 5.832, 6.062], [3.828, 0.295, 14.31], [2.654, 6.716, 13.274], [5.859, 4.262, 13.969], [-0.09, 3.26, 11.672], [6.616, 5.773, 12.118], [1.061, 4.887, 8.029], [8.76, 9.563, 15.456], [0.24, 6.236, 8.422], [2.949, 3.075, 7.418], [9.174, 3.035, 8.159], [0.988, 7.881, 6.19], [7.067, 6.106, 10.595], [3.744, 3.172, 10.802], [4.939, 6.402, 5.531], [7.831, 2.153, 6.101], [5.274, 5.084, 12.721], [0.152, 6.344, 10.045], [4.55, 7.909, 7.611], [4.779, 2.326, 9.896], [6.599, 3.22, 8.159], [0.977, 0.293, 8.073], [2.572, 4.368, 8.292], [9.522, 1.978, 11.302], [0.107, 10.326, 9.339], [9.739, 6.804, 11.331], [7.303, 9.426, 10.747], [10.41, 6.859, 5.47], [5.358, 8.471, 12.31], [3.802, 6.824, 6.646], [8.231, 2.346, 10.364], [9.294, 2.764, 6.535], [7.638, 4.792, 9.865], [5.089, 1.95, 6.263], [5.996, 9.789, 11.642], [2.715, 3.966, 9.834], [7.906, 3.385, 9.136], [9.605, 5.794, 12.566], [3.947, 0.714, 8.164], [2.978, 7.839, 14.471], [9.305, 6.053, 7.686], [10.459, 0.956, 10.471], [6.349, 5.993, 7.641], [0.834, 2.232, 14.054], [4.615, 0.38, 15.73], [7.565, 9.588, 9.135], [6.233, 4.165, 5.704], [10.269, 8.191, 11.994], [6.339, 5.727, 6.034], [6.504, 0.295, 8.909], [5.022, 0.803, 9.378], [1.218, 8.767, 11.572], [2.498, 0.951, 6.019], [7.126, 8.416, 8.116], [6.422, 2.822, 6.572], [9.533, 4.225, 5.81], [8.304, 7.114, 10.675], [5.828, 6.902, 9.895], [4.45, 4.409, 11.55], [4.79, 10.374, 10.699], [5.906, 7.376, 8.346], [1.103, 8.514, 19.949], [8.406, 7.519, 20.225], [2.581, 7.056, 20.058], [8.224, 7.115, 23.748], [7.429, 8.85, 16.736], [1.22, 8.369, 22.164], [9.702, 1.592, 19.658], [1.223, 0.394, 22.358], [2.973, 9.781, 22.647], [4.722, 8.369, 22.166], [8.248, 3.668, 20.0], [9.976, 5.965, 24.172], [2.972, 3.158, 24.119], [8.223, 5.642, 22.362], [9.973, 8.405, 24.12], [4.721, 3.118, 22.162], [6.469, 3.157, 24.118], [6.472, 8.407, 24.123], [2.974, 0.718, 24.172], [6.615, 7.124, 14.628], [2.863, 4.411, 20.438], [5.639, 9.57, 15.687], [2.973, 4.53, 22.647], [9.973, 9.78, 22.65], [8.592, 3.169, 18.04], [3.209, 7.737, 17.298], [9.973, 3.157, 24.117], [6.472, 0.718, 24.177], [1.223, 3.12, 22.162], [5.92, 3.637, 18.212], [6.415, 7.125, 20.208], [2.974, 5.967, 24.175], [6.476, 4.409, 20.606], [8.222, 8.369, 22.166], [4.725, 0.394, 22.358], [2.288, 1.109, 13.309], [9.794, 9.466, 20.506], [4.722, 5.644, 22.359], [4.702, 9.393, 18.946], [6.472, 9.78, 22.652], [1.378, 9.664, 18.222], [1.224, 7.114, 23.746], [4.686, 3.621, 19.975], [10.23, 1.51, 16.528], [6.964, 2.362, 17.068], [8.222, 0.393, 22.363], [7.109, 4.39, 16.17], [4.723, 1.865, 23.746], [-0.224, 6.885, 20.565], [8.223, 1.865, 23.747], [4.722, 7.115, 23.748], [6.471, 5.968, 24.172], [0.703, 7.112, 18.354], [1.162, 5.464, 19.831], [7.115, 1.893, 19.972], [9.973, 0.718, 24.173], [1.224, 1.867, 23.746], [4.71, 5.644, 18.903], [7.311, 0.374, 17.602], [0.154, 2.57, 18.074], [6.471, 4.531, 22.647], [10.093, 4.274, 20.499], [9.974, 4.53, 22.647], [6.84, 9.715, 20.482], [5.979, 7.453, 17.514], [1.749, 5.424, 13.502], [6.688, 5.585, 17.795], [1.226, 5.645, 22.356], [0.095, 4.213, 13.41], [2.969, 8.408, 24.118], [8.222, 3.119, 22.164], [3.115, 0.468, 18.918], [8.995, 1.265, 12.727], [1.116, 10.109, 15.123], [5.089, 8.181, 14.178], [0.665, 4.556, 17.994], [8.251, 6.722, 16.524], [8.421, 3.762, 13.543], [0.59, 7.395, 15.737], [6.988, 2.195, 13.507], [7.926, 1.756, 15.201], [4.261, 6.256, 13.273], [3.494, 10.587, 16.867], [6.387, 0.2, 12.934], [4.61, 7.572, 19.358], [3.033, 2.257, 11.929], [7.821, 5.425, 14.633], [1.941, 8.774, 16.366], [9.834, 4.949, 15.24], [5.39, 1.773, 15.863], [8.279, 5.666, 19.015], [8.385, 8.654, 18.533], [2.641, 9.8, 20.496], [6.241, 2.608, 11.96], [1.857, 1.934, 18.641], [9.793, 0.649, 14.848], [4.416, 1.775, 19.497], [8.207, 0.29, 19.69], [1.567, 10.088, 12.409], [10.155, 6.107, 16.931]]}, "run_times": ["melt and quench of 2 cells with the learned potential PET-MAD, 64 runs (172 atoms): 4,223 to 6,069 s each on 4 vCPUs (AMD EPYC).", "r²SCAN relaxation, 127 runs (172 atoms): 439 to 5,403 s each on 16 vCPUs (AMD EPYC, Intel Xeon).", "HSE06 single point, 4 runs (172 atoms): 706 to 1,193 s each on 16 vCPUs (AMD EPYC, Intel Xeon)."]}